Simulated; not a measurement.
{"formula": "LiBaPuO3", "space_group": "P2_1/m", "property": "magnetic ground state among collinear orders", "method": {"name": "r²SCAN", "program": "dft", "known_error": "On compounds of Ce, Yb and the actinides in our tests, it told rightly whether a magnet has a net moment or is an antiferromagnet in 29 of 41, and gave moments to 30 of 43 that have no magnetic order."}, "notes": ["The moments are spins alone, and a site's is that within a sphere whose radius is about 0.4 of its atom's shortest bond.", "A label such as O2 counts that element's sites, in the structure's order.", "The values with spin–orbit coupling rest on a further run, with no atom moved and the spins started along c. All the others leave it out. A small change in an actinide's spin doesn't show that the coupling matters little.", "A partly filled 5f shell has several states in r²SCAN, and a calculation can end in one that is up to 0.1 eV per atom above the lowest, with another gap and another ranking of the magnetic orders.", "The moments on plutonium are the spins alone, without the orbital moment, which opposes the spin and is usually as large or larger. The real moments on plutonium, and their order, may be quite different, or they may vanish. With five 5f electrons plutonium's real moment is about 1 μB at most, and with six it is zero, so a larger spin here doesn't mean a larger real moment.", "r²SCAN puts the filled 5f levels of plutonium too high and the empty ones too low, so the real gap may be much wider than r²SCAN's, as it was by 1.5 to 2 eV in our tests of three dioxides.", "The ground state's two gaps alone don't show whether spin–orbit coupling has inverted the bands.", "With spin–orbit coupling a gap in r²SCAN is usually too narrow, unless the bands are inverted, so it needn't be nearer the real one than the gap without."], "caution": "Some of these results are doubtful; see the notes after them.", "values": {"magnetic_order": "antiferromagnetic", "kind_of_order_is_decided_in_this_method": true, "net_moment_μB_per_formula_unit": 0.0, "site_moments_μB": {"Pu": [4.3, -4.3], "O2": [0.04, -0.04]}, "with_spin_orbit": {"sizes_of_spin_moments_μB": {"Pu": 4.12}}, "without_it_on_the_same_k_points": {"sizes_of_spin_moments_μB": {"Pu": 4.3}}, "list_of_orders_from_another_structure_or_filling": [{"order": "spins opposed in all of the Pu–Pu pairs at 3.57 Å, half at 3.61 Å, half at 6.15 Å, half at 6.38 Å and none at 7.39 Å", "energy_meV_per_magnetic_atom": -8.1}, {"order": "spins opposed in all of the Pu–Pu pairs at 3.57 Å, half at 3.61 Å, half at 6.15 Å, half at 6.38 Å and all at 7.39 Å", "energy_meV_per_magnetic_atom": -6.1}, {"order": "spins opposed in none of the Pu–Pu pairs at 3.57 Å, all at 3.61 Å, none at 6.15 Å, none at 6.38 Å and all at 7.39 Å", "energy_meV_per_magnetic_atom": -3.3}, {"order": "spins opposed in none of the Pu–Pu pairs at 3.57 Å, all at 3.61 Å, all at 6.15 Å, none at 6.38 Å and none at 7.39 Å", "energy_meV_per_magnetic_atom": -3.3}, {"order": "the ground state's order (spins opposed in none of the Pu–Pu pairs at 3.57 Å, all at 3.61 Å, all at 6.15 Å, all at 6.38 Å and none at 7.39 Å)", "energy_meV_per_magnetic_atom": -3.3}, {"order": "parallel spins", "energy_meV_per_magnetic_atom": 0}]}, "structure": {"cell": {"a": 7.416, "b": 3.55, "c": 7.52, "beta": 102.78}, "sites": [["Li", "2e", 0.0915, 0.25, 0.0785], ["Ba", "2e", 0.7336, 0.25, 0.185], ["Pu", "2e", 0.6753, 0.25, 0.6643], ["O", "2e", 0.3472, 0.25, 0.5601], ["O", "2e", 0.3555, 0.25, 0.133], ["O", "2e", 0.978, 0.25, 0.8288]], "relaxed_in": "r²SCAN", "starting_structure": "a calculated one from the Alexandria database"}, "ground_state": {"method": "r²SCAN", "program": "dft", "energy_above_hull_meV_per_atom": 15}, "notes_on_the_results": {"notes": ["By their coarse meshes of k-points, the list's energies can be several meV off.", "The runs in the list of orders had another structure, spin state or filling of the orbitals than the ground state, so their energies don't measure the coupling of its spins.", "Spins are parallel out to 3.55 Å, and opposed in all of the Pu–Pu pairs at 3.63 Å. The spins form alternating (100) layers, 2.5 to 4.7 Å apart.", "This is the lowest state found from ten collinear starts. The list's distances and energies, per Pu, are from rougher runs with fewer k-points, on the structure to which parallel spins first relaxed. With the two compared states relaxed and with the full k-points, this state lies 1.6 meV per Pu below parallel spins. The order that is lowest in the list ends 10.8 meV per Pu above this one. The list leaves out further states, from −3.2 up. In the list, the state at 0 is a metal.", "Parallel spins gain 22 meV per Pu by a distortion that changes the crystal's symmetry, to which an opposed order led, and the comparison allows for that. Much of that gain may come from another filling of the f orbitals, and not from the atoms' moves.", "A distortion to a lower symmetry strains the crystal by up to 0.5% and shifts atoms by up to 0.02 Å, which is averaged out in the structure that is given. Before that averaging, Pu has 6 O at 2.31 to 2.44 Å."]}}